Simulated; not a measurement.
{"formula": "Pt2CuAl", "space_group": "P4/mmm", "property": "electric field gradients and quadrupole couplings", "method": {"name": "r²SCAN", "program": "dft", "known_error": "In our tests on 74 crystals, 83 quadrupole couplings of various elements lay typically 10% from the measured ones, and within 25% four times in five, though small ones can be far off."}, "notes": ["The gradients are for atoms at rest. Vzz is the tensor's principal value of largest size. A coupling is the size of eQVzz/h, for the isotope's tabulated quadrupole moment Q (Stone, IAEA, INDC(NDS)-0833, 2021).", "Spin–orbit coupling is left out, which can move the gradients at and beside Pt. In our tests it moved some heavy elements' by next to nothing, and Bi's in Bi₂Se₃ by over half.", "The remaining notes are on the crystal's structure and ground state.", "A real form can lie above another if it is made at high pressure or temperature. DFT can also misrank two forms, as r²SCAN puts rutile above anatase, and hcp Co above bcc."], "caution": "Some of these results are doubtful; see the notes after them.", "structure": {"cell": {"a": 3.966, "c": 3.497}, "sites": [["Pt", "2e", 0, 0.5, 0.5], ["Cu", "1a", 0, 0, 0], ["Al", "1c", 0.5, 0.5, 0]], "relaxed_in": "r²SCAN", "starting_structure": "a calculated one from the Materials Project"}, "values": {"sites": {"Pt": {"Vzz_1e21_V_per_m2": null}, "Cu": {"Vzz_1e21_V_per_m2": -2.75, "asymmetry": 0.0, "Vzz_axis": "along c", "isotope": "63Cu", "quadrupole_coupling_size_MHz": 14.6, "highest_NQR_line_MHz": 7.31}, "Al": {"Vzz_1e21_V_per_m2": -0.37, "asymmetry": 0.0, "isotope": "27Al", "quadrupole_coupling_size_MHz": 1.3, "highest_NQR_line_MHz": 0.391}}}, "ground_state": {"method": "r²SCAN", "program": "dft", "energy_above_hull_meV_per_atom": 11, "magnetic_order": "none"}, "notes_on_the_results": {"notes": ["In 10²¹ V/m², Vzz comes out as −17.3 (asymmetry 0.86) at Pt. That isn't given as a value, since it's what is left of large parts that cancel, on which our codes have disagreed.", "By Löwdin's projections, Cu's d orbitals hold 9.72 electrons, and dxy + dx²−y² − (dxz + dyz)/2 − dz² is 0.00, with z along the axis of Vzz. These counts move charge from anions to cations, so they compare only between sites with like neighbours, and to about 0.03 electron. A positive imbalance makes Vzz more positive, but uneven p orbitals, which aren't counted, often outweigh it.", "At Al, a coarser mesh of k-points may change the gradient by up to a quarter, or by 0.04 × 10²¹ V/m² where it is small.", "Where the asymmetry is near 1, Vzz's sign and axis say little.", "The remaining notes are on the crystal's structure and ground state.", "The crystal lies 11 meV per atom above another structure of this formula, one from Alexandria in space group I4/mmm."]}, "run_times": {"this_property": ["r²SCAN single point with electric field gradients (4 atoms, 17,600 k-points): 10 s on 16 vCPUs (AMD EPYC).", "r²SCAN single point with electric field gradients (4 atoms, 7,168 k-points): 12 s on 4 vCPUs (AMD EPYC).", "r²SCAN single point (4 atoms, 3,744 k-points): 26 s on 4 vCPUs (AMD EPYC).", "Together these used 5.2 vCPU-minutes."]}}